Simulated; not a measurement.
{"step": "CHCHC(O)CCHC* → CCHC(O)CCHC* + H*", "face": "Mo(110)", "about": "Part of a network of reactions for the thermal atomic layer deposition of Mo on itself. The slab was cut from the crystal at rev-vdW-DF2's lattice (a = 3.149 Å), and is 6.7 Å thick, with its lowest 50% of atoms held. In rev-vdW-DF2's tests of this slab with Cl, CO and an adatom, a finer k-mesh than the energies' moved an energy of adsorption by up to 0.03 eV (1.5%), a wider cell (where the site was the same) by 0.02 eV (0.8%), and more held layers by 0.02 eV (0.9%), where the percentages are of those energies' mean size. ", "method": "Plane-wave PAW DFT in our DFT code. rev-vdW-DF2 made the structures and vibrations, from starts that learned potentials proposed, and r²SCAN+rVV10, optB88-vdW and RPBE are single points on those structures. optB88-vdW is close kin to rev-vdW-DF2, so their agreement shows little, and RPBE has no dispersion, so it binds large fragments too weakly. A star marks what is adsorbed. Each fragment is alone in its cell on a clean face, where a film that grows is crowded and rough. Energies are electronic, with no zero-point energy unless they say so. The slab is Mo64, with its lowest 32 atoms held, in a cell of 1.12 nm² by 22.5 Å, with a dipole correction. Its k-mesh is 2×2 shifted for structures and 3×3 for energies, which are extrapolated from a Gaussian smearing of 0.2 eV. Each energy had a search for lower electronic states. rev-vdW-DF2's also tested for a magnet, and the other methods have spin only where it found one. Wavenumbers are with the slab held still, so by the reduced mass the stretch of a bond to one of its atoms is too low, by up to about half where that atom is much the lighter. Reactants and products are each at their lowest found, and apart, from runs that aren't among those timed here. Atoms count as bonded within 1.22 times the sum of their covalent radii plus 0.1 Å, and hollows of different stacking aren't told apart.", "search": "The learned potential PET-MAD began 18 scans and 40 guesses with the bonds half made, and refined the lowest, which it also tried at 24 other places. Another learned potential climbed from 32 copies of the lowest tops. DFT tried 4 of the lowest paths, and a lower one may exist. Moves between sites and conformers are taken to be faster than the step. One calculator jumped between all these structures, which is the likely cause of any warning on its trajectory's energy.", "known_errors": ["Against 15 barriers of small molecules on Ru, Rh, Ir and NiAl, derived from measurements (three are those of functionals that match molecular beams, one of them RPBE), the mean absolute error was 0.41 eV (46% of the mean size) in rev-vdW-DF2, 0.50 (55%) in r²SCAN+rVV10, 0.35 (39%) in optB88-vdW and 0.16 (18%) in RPBE. On average rev-vdW-DF2 put the 7 from the gas 0.56 eV (77%) too low, the 5 splittings on the surface 0.29 eV (31%) too low and the 3 recombinations 0.28 eV (22%) too high. In rev-vdW-DF2, 29 differences between them of over 0.2 eV (0.87 on average) were 58% off, and 86% had the right sign. So rev-vdW-DF2 missed our pass mark (0.2 eV and 25%, with differences under 50% off and 85% right in sign). RPBE met it. Trends between faces are barely tested. No measured case had a halogen, a precursor or a large ligand, or was on Mo or a silicide.", "A random 162 steps were searched again on PET-MAD alone, about three times as hard and from another seed. In rev-vdW-DF2 its top was over 0.1 eV lower (about 14% of a typical barrier) in 24, and that much higher in 11. Only 10 of the lower ones were converged saddles that lead to the products, and those were at most 0.5 eV lower.", "As a test of the program alone, VASP made r²SCAN+rVV10 single points on the same structures for 1099 steps of smaller fragments without spin. Its barriers differed from our DFT code's by a mean 0.004 eV (0.6% of their mean size), and by at most 0.03."], "outcome": "The top is a saddle that was converged on DFT's forces, with a negative curvature along its mode. DFT relaxations from its two sides gave the structures before and after it. Those could stop at 0.05 eV/Å, so either may be a shelf and no true minimum.", "top_above_the_reactants_eV": {"rev-vdW-DF2": 0.88, "r²SCAN+rVV10": 0.9, "optB88-vdW": 0.93, "RPBE": 0.92, "range": "0.05 eV, 6% of their mean size (0.05 eV without RPBE)"}, "reaction_energy_eV": {"rev-vdW-DF2": -0.16, "r²SCAN+rVV10": -0.15, "optB88-vdW": -0.19, "RPBE": -0.32, "range": "0.17 eV, 83% of their mean size (0.04 eV without RPBE)", "signs": "agree"}, "rates": {"about": "By transition-state theory, at kT/h over the highest in free energy of the top and the two sides, with no tunnelling, diffusion or count of equivalent paths. Where two fragments meet, a constant is per site, and is to be multiplied by both coverages. The adsorbate's atoms vibrate harmonically on a rigid slab, with imaginary modes and those under 50 cm⁻¹ raised to that, which understates the entropy of what is loosely bound.", "°C": [200, 300, 400], "forward": {"rev-vdW-DF2_zero_point_change_to_the_top_eV": -0.14, "rev-vdW-DF2_prefactor_over_the_top_at_300_°C_per_s": "1.0e+13", "log10_rate_constant_per_s": {"rev-vdW-DF2": [5.1, 6.5, 7.6], "r²SCAN+rVV10": [4.8, 6.3, 7.4], "optB88-vdW": [4.5, 6.1, 7.1], "RPBE": [4.7, 6.2, 7.2], "range": [0.6, 0.4, 0.5], "range_without_RPBE": [0.6, 0.4, 0.5]}}, "backward": {"rev-vdW-DF2_zero_point_change_to_the_top_eV": -0.05, "rev-vdW-DF2_prefactor_over_the_top_at_300_°C_per_s": "7.3e+12", "log10_rate_constant_per_s": {"rev-vdW-DF2": [2.3, 4.2, 5.5], "r²SCAN+rVV10": [2.1, 4.0, 5.4], "optB88-vdW": [1.4, 3.5, 4.9], "RPBE": [0.1, 2.4, 4.0], "range": [2.2, 1.8, 1.5], "range_without_RPBE": [0.9, 0.7, 0.6]}}}, "in_rev-vdW-DF2": {"apart": {"CHCHC(O)CCHC*": "C to 3 Mo (×2); C to 2 Mo (×4); O to 2 Mo", "CCHC(O)CCHC*": "C to 3 Mo (×2); C to 1 Mo (×2); C to 2 Mo (×2); O to 1 Mo", "H*": "H to 3 Mo"}, "along_the_path": {"before": {"eV_against_the_top_on_the_structures_mesh": -0.88, "parting_C9–H10_Å": 1.11, "bonded": "C to 3 Mo (×2); C to 2 Mo (×4); O to 2 Mo"}, "top": {"eV_against_the_top_on_the_structures_mesh": 0.0, "parting_C9–H10_Å": 1.53, "bonded": "C to 3 Mo (×2); C to 2 Mo (×3); C to 1 Mo; O to 2 Mo; H to 2 Mo"}, "after": {"eV_against_the_top_on_the_structures_mesh": -1.02, "parting_C9–H10_Å": 2.95, "bonded": "C to 3 Mo (×2); C to 2 Mo (×3); C to 1 Mo; O to 2 Mo; H to 3 Mo"}}, "at_the_top": {"bonds_to_the_slab_Å": {"C1–Mo(s)": [2.0, 2.11, 2.34], "C2–Mo(s)": [2.46, 2.54], "C4–Mo(s)": [2.17, 2.24], "C5–Mo(s)": [2.28], "O6–Mo(s)": [2.09, 2.19], "C7–Mo(s)": [2.44, 2.59], "C9–Mo(s)": [2.14, 2.16, 2.2], "H10–Mo(s)": [1.97, 2.02]}, "own_bonds_Å": {"C1–C2": 1.45, "C2–C4": 1.46, "C4–C5": 1.43, "C5–O6": 1.38, "C5–C7": 1.49, "C7–C9": 1.46}, "bader_charge_e": -3.09, "bader_charges_e": {"C1": -0.84, "C2": -0.16, "C4": -0.44, "C5": 0.39, "O6": -1.09, "C7": -0.17, "C9": -0.74}, "work_function_eV": {"clean": 4.84, "with_it": 4.66}, "d_band_centre_of_the_bonded_atoms_when_clean_eV": -0.21, "largest_move_of_a_slab_atom_Å": 0.2, "wavenumbers_cm-1": "1104i 165 237 262 284 337 352 401 419 430 470 503 539 559 581 672 747 774 836 888 1045 1090 1116 1132 1202 1220 1236 1314 2964 3004", "structure_Å": "C1 0.00 0.00 1.39; C2 1.11 -0.67 2.02; H3 1.65 -0.23 2.88; C4 1.09 -2.10 1.76; C5 2.21 -2.96 1.97; O6 2.00 -4.30 1.69; C7 3.64 -2.55 2.05; H8 3.93 -1.83 2.81; C9 4.56 -3.46 1.39; H10 6.01 -2.95 1.42; Mo(s) -0.41 -1.91 0.10; Mo(s) -1.36 0.74 0.12; Mo(s) 1.44 0.73 0.03; Mo(s) 2.43 -1.68 0.11; Mo(s) 0.50 -4.40 0.11; Mo(s) 3.27 -4.56 0.06; Mo(s) 5.09 -1.80 0.04; Mo(s) 6.00 -4.44 0.14"}}, "run_times": ["a search for a fragment's poses with the learned potential PET-MAD (74 atoms): 556 s on 16 vCPUs (AMD EPYC).", "a search for a step's saddles with the learned potential PET-MAD (74 atoms): 265 s on 16 vCPUs (AMD EPYC).", "rev-vdW-DF2 search for a saddle and its ends in our DFT code, with the learned potential PET-MAD choosing the steps, 2 runs (74 atoms): 517 to 862 s each on 16 vCPUs (AMD EPYC).", "rev-vdW-DF2 relaxation of a slab in our DFT code (64 atoms): 29 s on 16 vCPUs (AMD EPYC).", "rev-vdW-DF2 single point on a slab in our DFT code, with a search for lower electronic states, 3 runs (64 to 74 atoms): 19 to 345 s each on 16 vCPUs (AMD EPYC).", "r²SCAN+rVV10 single point on a slab in our DFT code, with a search for lower electronic states, 2 runs (64 to 74 atoms): 123 to 200 s each on 16 vCPUs (AMD EPYC).", "optB88-vdW single point on a slab in our DFT code, with a search for lower electronic states, 2 runs (64 to 74 atoms): 37 to 55 s each on 16 vCPUs (AMD EPYC).", "RPBE single point on a slab in our DFT code, with a search for lower electronic states, 2 runs (64 to 74 atoms): 32 to 61 s each on 16 vCPUs (AMD EPYC).", "searches for saddles and their ends with a learned potential, and not DFT (74 atoms): 18 s on one shared H100.", "rev-vdW-DF2 force constants of an adsorbate by finite differences in our DFT code, 2 runs (74 atoms): 481 to 556 s each on 16 vCPUs (AMD EPYC, Intel Xeon)."]}